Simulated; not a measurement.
{"formula": "Pt5Ge", "space_group": "P-1", "property": "relaxed structure and formation energy", "method": {"name": "r²SCAN", "program": "our DFT code", "known_error": "On alloys and other crystals with few anions or none in our tests, it missed measured formation enthalpies by 0.05 eV per atom and volumes by 1.5% on average. Its competing phases and elements may have used any of our builds. Put on one zero, their energies agreed within 0.13 meV per atom in nine of ten, but about one magnetic run in fifty ended in another state."}, "notes": ["DFT took every step of the relaxation. No distortion of lower symmetry was looked for, except any that an order of spins or orbitals brings, so the crystal may be unstable against one.", "The values with spin–orbit coupling rest on a further run, with no atom moved. All the others leave it out. In our tests on six compounds, our DFT code and VASP differed by 0.01 eV per atom on average in the coupling's effect on the formation energy.", "The hull is built from a list of measured and predicted phases of these elements, in the same method. Most of those were relaxed by a learned potential and then loosely by DFT, which in a few left the potential's cell as it was.", "In our tests the cohesive energies of 22 transition metals missed by 0.4 eV per atom on average, and a compound carries its elements' errors in proportion.", "The states at the Fermi level are averaged over about 0.1 eV.", "A label such as Pt1 counts that element's sites, in the structure's order.", "The formation energy is relative to fcc Pt and diamond Ge."], "caution": "Some of these results are doubtful; see the notes after them.", "structure": {"cell": {"a": 4.382, "b": 4.774, "c": 5.472, "alpha": 116.02, "beta": 97.06, "gamma": 108.95}, "sites": [["Pt", "1a", 0, 0, 0], ["Pt", "2i", 0.322, 0.6281, 0.684], ["Pt", "2i", 0.3296, 0.7113, 0.2095], ["Ge", "1b", 0, 0, 0.5]], "relaxed_in": "r²SCAN", "before_relaxation": {"source": "a calculated one from the Alexandria database", "space_group": "P-1", "cell": {"a": 4.346, "b": 4.85, "c": 5.527, "alpha": 115.19, "beta": 95.17, "gamma": 110.52}, "sites": [["Pt", "1a", 0, 0, 0], ["Pt", "2i", 0.3188, 0.6261, 0.6836], ["Pt", "2i", 0.3344, 0.7122, 0.2077], ["Ge", "1b", 0, 0, 0.5]]}}, "values": {"formation_energy_eV_per_atom": -0.139, "energy_above_hull_meV_per_atom": 75, "cohesive_energy_eV_per_atom": 5.52, "band_gap_eV": 0.0, "states_at_fermi_level_per_eV_per_atom": 0.78, "unenhanced_sommerfeld_coefficient_mJ_per_K2_per_mol_of_atoms": 1.83, "density_g_per_cm3": 18.82, "volume_Å3_per_atom": 15.41, "magnetic_order": "none", "formation_energy_with_spin_orbit_eV_per_atom": -0.112, "band_gap_with_spin_orbit_eV": 0.0, "states_at_fermi_level_with_spin_orbit_per_eV_per_atom": 0.73, "dimensions_of_bonding": 3, "is_polar": false, "nearest_neighbours_Å": {"Pt–Ge": 2.5}, "neighbours": {"Pt1": "2 Ge at 2.74 Å and 8 Pt (4 at 2.75, 2 at 2.77 and 2 at 2.82 Å)", "Pt2": "2 Ge at 2.50 and 3.00 Å and 9 Pt at 2.72 to 3.06 Å", "Pt3": "2 Ge at 2.54 and 2.71 Å and 10 Pt at 2.72 to 3.21 Å", "Ge": "10 Pt at 2.50 to 3.00 Å"}, "lowest_mixture_of_other_formulas": [{"formula": "Pt2Ge", "space_group": "I4/mmm", "share_of_atoms": 0.5, "formation_energy_eV_per_atom": -0.428, "structure_is_by_analogy": true}, {"formula": "Pt", "share_of_atoms": 0.5}], "energy_above_that_mixture_meV_per_atom": 75}, "notes_on_the_results": {"notes": ["Started from a learned potential's guess instead, DFT relaxes the crystal into another form, which isn't clearly lower.", "Another structure of this formula, one built by analogy with a form of Pd₅Ge, in space group C2/m, lies 59 meV per atom below the crystal. That structure has a formation energy of −0.197 eV per atom and 15.3 Å³ per atom, and is listed with 12 atoms in its primitive cell. On its own mesh of k-points, that structure's gap is zero in r²SCAN.", "No lower state came from starting with parallel or opposed spins."]}, "run_times": {"relaxation_and_ground_state": ["The learned potential PET-MAD, first guess at the structure, which DFT may not use (6 atoms): 14 s on 4 vCPUs (AMD EPYC).", "Our DFT code, r²SCAN single point, 6 runs (6 atoms): from 14 s (400 k-points, light settings) to 21 s (384 k-points, light settings) on 4 vCPUs (Intel Xeon), summing to 1.8 min.", "Our DFT code, r²SCAN single point, 18 runs: from 7 s (6 atoms, 378 k-points, spin-polarised, light settings) to 16 s (6 atoms, 392 k-points, spin-polarised, light settings) on 16 vCPUs, summing to 3.0 min.", "Our DFT code, r²SCAN relaxation, 6 runs (6 atoms): from 5 s (150 k-points, 4 steps) to 24 s (960 k-points, 7 steps) on 16 vCPUs (AMD EPYC), summing to 86 s.", "Our DFT code, r²SCAN single point with band energies (6 atoms, 504 k-points, bands at 1,219 k-points): 15 s on 16 vCPUs (AMD EPYC).", "Our DFT code, r²SCAN single point with density of states (6 atoms, 252 k-points, 2,016-point k-mesh for the density of states): 11 s on 16 vCPUs (AMD EPYC).", "Our DFT code, r²SCAN+SOC single point with density of states (6 atoms, 252 k-points, 2,016-point k-mesh for the density of states): 44 s on 16 vCPUs (AMD EPYC).", "Together these used 98 vCPU-minutes."]}}